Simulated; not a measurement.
{"formula": "CuP2", "space_group": "P2_1/c", "property": "phonon spectrum", "method": {"name": "harmonic phonons by finite displacements in r²SCAN", "program": "The DFT code for the forces and phonopy 4.13 for the interpolation, with our own scripts for the force constants and sums", "known_error": "In our tests of r²SCAN on insulators without moments, the highest optical frequency at Γ, without any longitudinal shift, was typically 1.3% from the measured one (91 crystals) and the entropy at 298 K 1.2% (62), with nine in ten within about 6 and 4%, but one soft polar mode was 30% too low."}, "notes": ["The force constants are from frozen waves at 8 distinct wavevectors, on a superlattice that is at least 9 Å across.", "The LO–TO splitting is from Born charges and ε∞ found by perturbation theory with r²SCAN.", "On a superlattice under 10 Å across the displacements may be off by 5% or more, since it has few of the long waves on which they rest.", "The sums over the modes are given whether or not the crystal survives to each temperature, and leave out anharmonicity and thermal expansion.", "An instability between the calculated wavevectors could be missed, as could a weak one to a uniform strain.", "The Debye temperature is that of a Debye spectrum with the same mean frequency, and can lie far from the usual one, which rests on the sound waves.", "The dispersion's lines are in the reciprocal axes of the conventional cell, and run from Γ up to the wave that doubles the primitive cell. A point with * is interpolated, which is least sure for the lowest branches, and can make a real mode imaginary. At ζ = 0 the longitudinal modes have their shift for that direction. On a superlattice under 10 Å across, a low mode with * can be off by half or more, as one was in our test of HfVGe.", "Wavevectors q are in the reciprocal axes of the conventional cell."], "values": {"has_imaginary_modes": false, "highest_frequency_cm-1": 497, "optical_frequencies_at_gamma_cm-1": [88, 91, 92, 94, 120, 128, 133, 167, 174, 176, 186, 192, 195, 231, 235, 276, 280, 282, 286, 295, 303, 305, 310, 412, 419, 428, 434, 444, 451, 469, 472, 474, 491], "frequencies_at_zone_boundary_cm-1": {"q = (1/2, 0, 0)": [69, 79, 82, 85, 93, 97, 109, 122, 131, 137, 151, 157, 188, 192, 207, 208, 209, 234, 265, 278, 283, 294, 295, 295, 306, 309, 407, 418, 429, 430, 447, 452, 459, 472, 472, 497], "q = (0, 0, 1/2)": [70, 70, 86, 86, 93, 93, 106, 106, 127, 127, 167, 167, 173, 173, 204, 204, 219, 219, 276, 276, 291, 291, 296, 296, 302, 302, 417, 417, 431, 431, 448, 448, 469, 469, 486, 486], "q = (1/2, 1/2, 1/2)": [70, 70, 92, 92, 102, 102, 118, 118, 123, 123, 148, 148, 179, 179, 221, 221, 222, 222, 271, 271, 283, 283, 304, 304, 305, 305, 424, 424, 435, 435, 453, 453, 464, 464, 491, 491], "q = (1/2, 0, 1/2)": [79, 79, 86, 86, 102, 102, 119, 119, 125, 125, 181, 181, 182, 182, 195, 195, 215, 215, 271, 271, 289, 289, 301, 301, 301, 301, 410, 410, 431, 431, 447, 447, 469, 469, 486, 486], "q = (1/2, 1/2, 0)": [80, 80, 91, 91, 100, 100, 112, 112, 119, 119, 174, 174, 175, 175, 187, 187, 231, 231, 274, 274, 291, 291, 298, 298, 311, 311, 423, 423, 435, 435, 453, 453, 464, 464, 487, 487], "q = (0, 1/2, 0)": [81, 81, 91, 91, 106, 106, 111, 111, 131, 131, 172, 172, 181, 181, 191, 191, 229, 229, 270, 270, 288, 288, 294, 294, 308, 308, 420, 420, 429, 429, 452, 452, 463, 463, 488, 488], "q = (0, 1/2, 1/2)": [87, 87, 91, 91, 112, 112, 113, 113, 133, 133, 148, 148, 183, 183, 213, 213, 223, 223, 274, 274, 284, 284, 291, 291, 309, 309, 423, 423, 425, 425, 456, 456, 461, 461, 486, 486]}, "dispersion_cm-1": {"(ζ, 0, 0)": {"ζ = 0": [0, 0, 0, 89, 91, 92, 94, 120, 128, 133, 167, 174, 175, 186, 192, 195, 231, 235, 276, 280, 282, 286, 295, 303, 305, 310, 412, 419, 428, 434, 444, 451, 469, 472, 474, 491], "ζ = 1/4*": [48, 50, 88, 89, 89, 95, 100, 115, 125, 135, 162, 162, 181, 187, 199, 204, 222, 233, 270, 277, 281, 294, 298, 300, 300, 309, 413, 415, 429, 432, 448, 449, 464, 472, 474, 494], "ζ = 1/2": [69, 79, 82, 85, 93, 97, 109, 122, 131, 137, 151, 157, 188, 192, 207, 208, 209, 234, 265, 278, 283, 294, 295, 295, 306, 309, 407, 418, 429, 430, 447, 452, 459, 472, 472, 497]}, "(0, ζ, 0)": {"ζ = 0": [0, 0, 0, 88, 91, 92, 95, 120, 128, 133, 167, 174, 175, 186, 192, 195, 231, 235, 277, 280, 282, 286, 295, 303, 306, 310, 413, 419, 428, 434, 446, 451, 469, 472, 474, 491], "ζ = 1/4*": [55, 61, 82, 92, 92, 102, 103, 121, 126, 131, 159, 169, 172, 187, 193, 199, 229, 231, 273, 277, 284, 287, 297, 297, 306, 311, 413, 424, 430, 430, 447, 456, 462, 470, 477, 492], "ζ = 1/2": [81, 81, 91, 91, 106, 106, 111, 111, 131, 131, 172, 172, 181, 181, 191, 191, 229, 229, 270, 270, 288, 288, 294, 294, 308, 308, 420, 420, 429, 429, 452, 452, 463, 463, 488, 488]}, "(0, 0, ζ)": {"ζ = 0": [0, 0, 0, 89, 91, 92, 94, 120, 128, 133, 167, 174, 176, 186, 192, 195, 231, 235, 276, 280, 282, 286, 295, 303, 305, 310, 412, 419, 429, 434, 444, 451, 469, 472, 474, 491], "ζ = 1/4*": [46, 49, 62, 88, 91, 96, 96, 114, 127, 130, 161, 169, 179, 183, 193, 207, 222, 230, 276, 279, 283, 288, 296, 299, 304, 306, 414, 419, 430, 433, 445, 451, 467, 473, 478, 490], "ζ = 1/2": [70, 70, 86, 86, 93, 93, 106, 106, 127, 127, 167, 167, 173, 173, 204, 204, 219, 219, 276, 276, 291, 291, 296, 296, 302, 302, 417, 417, 431, 431, 448, 448, 469, 469, 486, 486]}}, "density_of_states": {"bin_width_cm-1": 25, "percent_of_modes": [0, 0, 3, 11, 10, 4, 5, 8, 6, 3, 3, 13, 6, 0, 0, 0, 5, 8, 9, 5]}, "mean_frequency_cm-1": 260, "mean_frequency_by_element_cm-1": {"Cu": 138, "P": 321}, "debye_temperature_of_the_mean_frequency_K": 499, "widest_gap_cm-1": 95, "branch_groups": [{"branches": 10, "range_cm-1": [0, 137], "kinetic_energy_percent": {"Cu": 82, "P": 18}}, {"branches": 8, "range_cm-1": [146, 238], "kinetic_energy_percent": {"P": 67, "Cu": 33}}, {"branches": 8, "range_cm-1": [265, 312], "kinetic_energy_percent": {"P": 87, "Cu": 13}}, {"branches": 4, "range_cm-1": [407, 435], "kinetic_energy_percent": {"P": 99}}, {"branches": 6, "range_cm-1": [443, 497], "kinetic_energy_percent": {"P": 100}}], "zero_point_energy_meV_per_atom": 48.4, "vibrational_free_energy_meV_per_atom": {"50 K": 48, "100 K": 46, "200 K": 33, "298 K": 11, "600 K": -96, "1000 K": -295}, "vibrational_entropy_J_per_K_mol_atoms": {"50 K": 2.0, "100 K": 7.2, "200 K": 17.4, "298 K": 25.3, "600 K": 41.4, "1000 K": 53.8}, "isochoric_heat_capacity_J_per_K_mol_atoms": {"50 K": 4.5, "100 K": 10.9, "200 K": 18.3, "298 K": 21.4, "600 K": 24.0, "1000 K": 24.6}, "isochoric_specific_heat_at_298_K_J_per_g_K": 0.512, "mean_on_site_force_constant_N_per_m": {"Cu": 88, "P": 216}, "rms_displacement_along_one_axis_at_298_K_Å": {"Cu": 0.101, "P": 0.075}, "rms_displacement_along_one_axis_at_0_K_Å": {"Cu": 0.048, "P": 0.046}, "rms_displacement_by_axis_at_298_K_Å": {"Cu": {"a": 0.088, "b": 0.107, "c": 0.102}, "P": {"a": 0.076, "b": 0.074, "c": 0.075}}}, "measured": ["Measured: heat capacity 71.1 J/(mol K) (298.15 K).", "Measured on CuP2 (monoclinic, P21/c): highest zone-centre phonon 496 cm⁻¹ (film, 300 K, Raman).", "Measured: standard entropy 81.6 J/(mol K) (298 K).", "Measured: standard entropy 81.6 J/(mol K), or 27.2 J/(K·mol of atoms) (298 K)."], "structure": {"cell": {"a": 5.769, "b": 4.793, "c": 7.506, "beta": 112.53}, "sites": [["Cu", "4e", 0.1459, 0.0398, 0.42], ["P", "4e", 0.2448, 0.7202, 0.6996], ["P", "4e", 0.4072, 0.1164, 0.0807]], "relaxed_in": "r²SCAN", "starting_structure": "a measured one from the Crystallography Open Database"}, "ground_state": {"method": "r²SCAN", "program": "dft", "energy_above_hull_meV_per_atom": 0, "magnetic_order": "none"}, "notes_on_the_results": {"notes": ["The optical frequencies at Γ are without the shift of the longitudinal modes, which takes none above the highest.", "The zone's boundary is listed only where a wave doubles the cell. The softest mode there has 69% of its kinetic energy on Cu and 31% on P, and moves the atoms mostly along b. Cu moves furthest.", "The remaining notes are on the crystal's structure and ground state.", "At its size, the gap in r²SCAN is typically 20 to 40% too narrow, by our tests, and can be under half the real one."]}, "run_times": {"this_property": ["r²SCAN single point, 19 runs (12 atoms, 128 k-points): 18 to 37 s each on 4 vCPUs (AMD EPYC), summing to 8.8 min.", "r²SCAN single point, 63 runs (24 atoms): from 15 s (4×4×4 k-mesh) to 25 s (64 k-points) on 16 vCPUs (AMD EPYC), summing to 21 min.", "r²SCAN DFPT permittivity and Born charges with their ground state (12 atoms, 120 k-points, further k-points of its own for the field's response): 61 s on 16 vCPUs (AMD EPYC).", "phonopy, phonon spectrum and thermal properties from given force constants (12 atoms): 4 s on 4 vCPUs (AMD EPYC).", "phonopy, phonon density of states from given force constants (12 atoms): 3 s on 4 vCPUs (AMD EPYC).", "phonopy, phonon dispersion from given force constants (12 atoms): 2 s on 4 vCPUs (AMD EPYC).", "Together these used 6.3 vCPU-hours."]}}